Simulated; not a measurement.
{"formula": "Zr2Ni3Zn", "space_group": "P6_3/mmc", "property": "electric field gradients and quadrupole couplings", "method": {"name": "r²SCAN", "program": "our DFT code", "known_error": "In our tests on 74 crystals, 83 quadrupole couplings of various elements lay typically 10% from the measured ones, and within 25% four times in five, though small ones can be far off."}, "notes": ["The gradients are for atoms at rest. Vzz is the tensor's principal value of largest size. A coupling is the size of eQVzz/h, for the isotope's tabulated quadrupole moment Q (Stone, IAEA, INDC(NDS)-0833, 2021).", "The gradient at Ni is less sure than the known error says. In our repeats of gradients over 0.3 × 10²¹ V/m² that passed our other checks, our DFT code's and VASP's sizes differed by over a quarter at 17 of 48 sites of Ni and 12 of 44 of Ir, against 4% of all others."], "caution": "Some of these results are doubtful; see the notes after them.", "structure": {"cell": {"a": 5.001, "c": 7.916}, "sites": [["Zr", "4f", "1/3", "2/3", 0.0588], ["Ni", "6h", 0.83, 0.66, 0.25], ["Zn", "2a", 0, 0, 0]], "relaxed_in": "r²SCAN", "starting_structure": "a calculated one from the Alexandria database"}, "values": {"sites": {"Zr": {"Vzz_1e21_V_per_m2": 1.23, "asymmetry": 0.0, "isotope": "91Zr", "quadrupole_coupling_size_MHz": 5.24, "highest_NQR_line_MHz": 1.57}, "Ni": {"Vzz_1e21_V_per_m2": 1.25, "asymmetry": 0.93, "isotope": "61Ni", "quadrupole_coupling_size_MHz": 4.89, "highest_NQR_line_MHz": 2.78}, "Zn": {"Vzz_1e21_V_per_m2": -2.48, "asymmetry": 0.0, "Vzz_axis": "along c", "isotope": "67Zn", "quadrupole_coupling_size_MHz": 7.31, "highest_NQR_line_MHz": 2.19}}}, "ground_state": {"method": "r²SCAN", "program": "our DFT code", "energy_above_hull_meV_per_atom": 63, "magnetic_order": "none"}, "notes_on_the_results": {"notes": ["At Zr and Ni, a coarser mesh of k-points may change the gradient by up to a quarter, or by 0.04 × 10²¹ V/m² where it is small.", "Where the asymmetry is near 1, Vzz's sign and axis say little."]}, "run_times": {"this_property": ["Our DFT code, r²SCAN single point with electric field gradients (12 atoms, 1,352 k-points): 12 s on 16 vCPUs (AMD EPYC).", "Our DFT code, r²SCAN single point with electric field gradients (12 atoms, 700 k-points): 18 s on 4 vCPUs (AMD EPYC).", "Together these used 4.4 vCPU-minutes."]}}